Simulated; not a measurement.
{"subject": "Diffusion of one Al adatom on Cu(111) under 3% of biaxial compression", "series": ["Adatoms on Cu(111) under 3% of biaxial compression, in which the adatom changes", "Al adatoms on Cu(111), under strain, in which the biaxial strain changes"], "substrate": "The cell has Cu₆₄ and one adatom, in 9.77 × 9.77 Å at 60°, and is 21.7 Å high. It was cut from the fcc crystal (a = 3.561 Å in r²SCAN+rVV10), with close-packed rows along x, and its lowest 32 atoms are held. The clean slab was relaxed in each semilocal method, also from one random shake, which found nothing lower by over 0.02 eV. No other reconstruction was tried, whatever the real face does.", "method": {"r²SCAN+rVV10": "Plane-wave PAW in the DFT code, with a cutoff of 450 eV (the middle of a smooth one), 3 × 3 k-points centred on Γ, Gaussian smearing of 0.15 eV extrapolated to zero, and a dipole correction. Sites and saddles were run without spin, unless a test of each found a lower magnetic state. Each site and saddle is converged to 0.03 eV/Å on DFT's own forces, and each saddle's DFT curvature along its path is negative or nearly zero, unless a doubt says otherwise. Forces had an SCF tolerance of 1e-6 eV an atom, which is looser than the default. Each energy had the default, and the program's search for lower electronic states.", "PBEsol": "Converged in the same way at its own lattice constant (+0.1%), with a cutoff of 420 eV. Its points began at r²SCAN+rVV10's, and it had no search of its own for other sites or paths.", "RPBE": "Converged in the same way at its own lattice constant (+3.2%), with a cutoff of 420 eV. Its points began at r²SCAN+rVV10's, and it had no search of its own for other sites or paths.", "search": "The learned potential PET-MAD-S v1.6.0, corrected to this case's 10 r²SCAN+rVV10 points, proposed the structures. From 6 unlike places it found 2 sites and traced 1 path between sites, and 4 exchanges with one surface atom, of which DFT followed the lowest if it came within about 0.6 eV of the hops. Every energy here is DFT's, but which sites a saddle joins, and the stability of each point in other directions, rest on that corrected potential. An exchange that DFT didn't follow can still end far below the adatom's lowest site.", "left_out": "The energies have no zero-point or thermal part, and no spin–orbit coupling. The cell is neutral, and the surface has no defects but those named."}, "known_errors": ["No measurement on a strained, capped, alloyed or partly covered metal was compared. Against 87 measured barriers on flat faces, mostly of metals, r²SCAN+rVV10's median error is 26% (0.08 eV), more often too high than too low, which misses our mark of 20%. Between cases that share an adatom or a substrate and differ by over 0.1 eV, it has the right order in 169 of 186 pairs, with a mean error of 47% of the mean difference. The measurements have errors too, and those of different laboratories sometimes differ severalfold. On the 67 that all three have, the median errors are 25% in r²SCAN+rVV10, 26% in PBEsol and 19% in RPBE.", "Against 26 measured adsorption energies of metal atoms, nearly all on metals, r²SCAN+rVV10's median error is 26% (0.53 eV; always guessing the measured median gives 15%), and it binds too strongly in 21. That misses our mark of 10%.", "A harder search from other starts, begun on another potential, was made for 24 random cases of this sort. It changed none of 31 barriers by over 0.03 eV, and 2 more had a value in only one of the searches. Rearranged structures are only met by chance, and it met one over 0.1 eV below the usual search's lowest in 1 of those cases. In one its lowest site was 1.6 eV (20%) higher.", "In 15 random cases on flat metals, two more layers with a finer k-mesh and more vacuum changed barriers by a mean of 0.01 eV (2% of their mean size) and at most 0.03 eV, and adsorption energies by a mean of 0.04 eV (1% or less of their mean size) and at most 0.14 eV. In 1 case the larger cell gave no barrier. In one more the two cells' lowest sites were unlike structures, 2.8 eV apart.", "In 11 random cases on flat metals, a wider cell changed barriers by a mean of 0.01 eV (3% of their mean size) and at most 0.07 eV, and adsorption energies by a mean of 0.04 eV (1% of their mean size) and at most 0.11 eV. In one more the two cells' lowest sites were unlike structures, 1.1 eV apart."], "meanings": "An adsorption energy is from the clean slab and the free atom, and is negative where the atom binds. A barrier for hopping is the highest saddle on the lowest route that was found from the adatom's lowest site to a copy of it, less that site's energy. A structure counts as rearranged, and not as a site, if an atom of the slab has left its place, or if the adatom lies over 2 Å below where it would touch the slab from above (by covalent radii).", "energies_eV": {"barrier for hopping, in the easiest direction": {"r²SCAN+rVV10": 0.042, "PBEsol": 0.041, "RPBE": 0.04}, "adsorption energy": {"r²SCAN+rVV10": -3.178, "PBEsol": -3.24, "RPBE": -2.523}}, "agreement_between_methods": ["The barrier for hopping spans 0.002 eV among these 3 methods, or 5% of their mean size.", "The adsorption energy spans 0.717 eV among these 3 methods, or 24% of their mean size.", "They agree on the sign of each energy that more than one of them gives."], "rates_per_second": {"about": "At 25, 100, 250 and 400 °C, for crossing one copy of that saddle from the site that its barrier counts from, by transition-state theory with no tunnelling or recrossing. Every method takes r²SCAN+rVV10's prefactors, which treat the adatom alone, on a held slab, as a quantum harmonic oscillator. The prefactors haven't been checked against measurements, and an error of 0.1 eV in a barrier changes a rate 49-fold at 25 °C and 5.6-fold at 400 °C.", "hopping, in the easiest direction": {"prefactor": "2.5e12, 2.5e12, 2.5e12, 2.5e12 (from vibrations of 3.3, 3.3 and 7.4 THz at the site, and 4.4 and 7.5 THz across the saddle)", "note": "The barrier is under 3 kT from 25 °C in r²SCAN+rVV10, PBEsol and RPBE. The motion is then no longer by separate hops, and the rate is only a scale.", "r²SCAN+rVV10": "4.8e11, 6.7e11, 9.8e11, 1.2e12", "PBEsol": "5.0e11, 6.9e11, 1.0e12, 1.2e12", "RPBE": "5.2e11, 7.2e11, 1.0e12, 1.2e12", "fastest_over_slowest": "1.1, 1.1, 1, 1"}}, "routes_in_r²SCAN+rVV10": {"barrier for hopping, in the easiest direction": "Routes of this height span the whole plane. On the corrected potential one of them has 2 moves, of 1.4 and 1.4 Å, and advances by (2.4, 0.0) Å."}, "sites_and_saddles_in_r²SCAN+rVV10": {"lowest site": {"place": "an fcc hollow (above no atom of the second layer)", "nearest_neighbours_A": "1 Cu at 2.41, 2 Cu at 2.42", "height_over_the_clean_slab's_outermost_atom_A": 1.92, "most_displaced_atom_of_the_slab": "Cu, by 0.04 Å", "adatom's_Bader_charge_e": 0.9, "adatom's_Hirshfeld_moment_muB": 0.0, "change_in_the_work_function_eV": -0.49, "atoms_around_the_adatom_A": "Al 0.00 0.00 0.00; Cu 1.24 -0.72 -1.94; Cu 0.00 1.44 -1.94; Cu -1.25 -0.72 -1.94; Cu 0.00 -2.82 -1.89; Cu 2.44 1.41 -1.89; Cu -2.45 1.41 -1.89"}, "saddle of the hop": {"energy_over_the_lowest_site_eV": 0.042, "place": "a bridge", "nearest_neighbours_A": "2 Cu at 2.36, 1 Cu at 2.69", "height_over_the_clean_slab's_outermost_atom_A": 1.9, "most_displaced_atom_of_the_slab": "Cu, by 0.10 Å", "adatom's_Bader_charge_e": 0.88, "adatom's_Hirshfeld_moment_muB": 0.0, "change_in_the_work_function_eV": -0.48, "adatom's_rough_share_of_the_motion_along_the_path": 0.98, "atoms_around_the_adatom_A": "Al 0.00 0.00 0.00; Cu 0.54 -1.16 -1.98; Cu -0.73 1.06 -1.98; Cu 1.72 1.00 -1.81; Cu -1.90 -1.09 -1.82; Cu 2.97 -1.11 -1.90; Cu 0.51 3.13 -1.90; Cu -0.71 -3.23 -1.90; Cu -3.16 1.01 -1.90; Cu 0.52 0.30 -4.01; Cu 1.75 -3.24 -1.91; Cu -1.93 3.14 -1.91"}, "other site 1": {"energy_over_the_lowest_site_eV": 0.03, "place": "an hcp hollow (above an atom of the second layer)", "nearest_neighbours_A": "1 Cu at 2.41, 2 Cu at 2.42", "height_over_the_clean_slab's_outermost_atom_A": 1.92, "most_displaced_atom_of_the_slab": "Cu, by 0.04 Å", "adatom's_Bader_charge_e": 0.9, "adatom's_Hirshfeld_moment_muB": 0.0, "change_in_the_work_function_eV": -0.49, "atoms_around_the_adatom_A": "Al 0.00 0.00 0.00; Cu 0.00 -1.43 -1.94; Cu 1.25 0.73 -1.94; Cu -1.25 0.73 -1.94; Cu 2.44 -1.40 -1.90; Cu -2.44 -1.40 -1.90; Cu 0.00 2.82 -1.90; Cu 0.00 0.01 -4.02"}}, "clean_surface": {"work_function_eV": {"r²SCAN+rVV10": 5.09, "PBEsol": 5.06, "RPBE": 4.65}, "top_layer's_d_band_centre_from_the_Fermi_level_eV": {"r²SCAN+rVV10": {"Cu": -2.75}}}, "free_atom": {"moment_muB": {"r²SCAN+rVV10": 1.0, "PBEsol": 1.0, "RPBE": 1.0}}, "run_times": ["r²SCAN+rVV10 relaxation of a bulk metal in the DFT code (1 atoms): 8 s on 8 vCPUs (AMD EPYC).", "r²SCAN+rVV10 relaxation of a clean slab (64 atoms): 264 s on 16 vCPUs (AMD EPYC).", "search for sites and paths on the learned potential PET-MAD-S v1.6.0 (65 atoms): 189 s on 8 vCPUs (AMD EPYC).", "r²SCAN+rVV10 single points that steer the search in the DFT code, 2 runs (65 atoms): 12 to 14 s each on one H100.", "search for sites and paths on the learned potential PET-MAD-S v1.6.0, corrected to the DFT points so far, 2 runs (65 atoms): 146 to 416 s each on 8 vCPUs (AMD EPYC).", "r²SCAN+rVV10 points that settle a minimum, and its search for lower states, in the DFT code, 2 runs (65 atoms): 34 to 35 s each on one H100.", "r²SCAN+rVV10 points that settle a saddle, and its search for lower states, in the DFT code (65 atoms): 37 s on one H100.", "r²SCAN+rVV10 single point of a clean slab, with the search for lower states, in the DFT code (64 atoms): 266 s on 16 vCPUs (AMD EPYC).", "r²SCAN+rVV10 states of a free atom in the DFT code (1 atoms): 222 s on 8 vCPUs (AMD EPYC).", "r²SCAN+rVV10 single points for the adatom's vibrations in the DFT code, 2 runs (65 atoms): 17 to 18 s each on one H100.", "PBEsol relaxation of a bulk metal in the DFT code (1 atoms): 7 s on 8 vCPUs (AMD EPYC).", "PBEsol relaxation of a clean slab, 2 runs (64 atoms): 10 to 132 s each on 16 vCPUs (AMD EPYC).", "PBEsol single point of a clean slab, with the search for lower states, in the DFT code (64 atoms): 185 s on 16 vCPUs (AMD EPYC).", "PBEsol states of a free atom in the DFT code (1 atoms): 65 s on 8 vCPUs (AMD EPYC).", "PBEsol points that settle a minimum, and its search for lower states, in the DFT code, 2 runs (65 atoms): 21 to 27 s each on one H100.", "PBEsol points that settle a saddle, and its search for lower states, in the DFT code (65 atoms): 25 s on one H100.", "RPBE relaxation of a bulk metal in the DFT code (1 atoms): 6 s on 8 vCPUs (AMD EPYC).", "RPBE relaxation of a clean slab, 2 runs (64 atoms): 21 to 143 s each on 16 vCPUs (AMD EPYC).", "RPBE single point of a clean slab, with the search for lower states, in the DFT code (64 atoms): 202 s on 16 vCPUs (AMD EPYC).", "RPBE states of a free atom in the DFT code (1 atoms): 41 s on 8 vCPUs (AMD EPYC).", "RPBE points that settle a minimum, and its search for lower states, in the DFT code, 2 runs (65 atoms): 26 to 28 s each on one H100.", "RPBE points that settle a saddle, and its search for lower states, in the DFT code (65 atoms): 27 s on one H100."]}